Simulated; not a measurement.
{"formula": "K3Yb(PO4)2", "space_group": "C2/m", "property": "refractive index and optical absorption", "method": {"name": "r²SCAN by independent particles, moved to HSE06's gap, without excitons, local fields, phonons or spin–orbit coupling", "program": "dft", "known_error": "We have no test on compounds of ytterbium, and in our tests on 54 other crystals with direct gaps over 1.2 eV, it missed the refractive index measured below the gap by 3% on average."}, "notes": ["Spin–orbit coupling, which is left out, splits a partly filled f shell, and may change the gap and this spectrum markedly.", "The onsets share the error of HSE06's gap. We have no test on such magnets, and in our tests on 44 magnetic insulators of 3d metals HSE06 missed the measured gap by 0.7 eV on average.", "Coordinates of k are in the reciprocal axes of the conventional cell.", "The remaining notes are on the crystal's structure and ground state.", "r²SCAN binds trivalent Yb too weakly, by about 0.6 eV for each Yb atom beyond its usual error, and divalent YbCl₂ by 0.4, in our tests against measurement. It also puts Yb's filled 4f levels too high, which narrows the gap of a compound of divalent Yb or closes it.", "Beside the open 4f shell of trivalent Ce, Eu or Yb, the gap in r²SCAN usually opens at the 4f levels, and was 4 to 8 times too narrow in our tests on five oxides.", "With spin–orbit coupling a gap in r²SCAN is usually too narrow, so it needn't be nearer the real one than the gap without.", "r²SCAN can choose the wrong magnetic order, or give one to a crystal that really has none."], "caution": "Some of these results are doubtful; see the notes after them.", "structure": {"cell": {"a": 9.506, "b": 5.577, "c": 7.804, "beta": 91.08}, "sites": [["K", "2a", 0, 0, 0], ["K", "4i", 0.3114, 0, 0.2433], ["Yb", "2c", 0, 0, 0.5], ["P", "4i", 0.3461, 0, 0.7253], ["O", "4i", 0.2178, 0, 0.6009], ["O", "4i", 0.2977, 0, 0.9089], ["O", "8j", 0.0623, 0.2742, 0.3096]], "relaxed_in": "r²SCAN", "starting_structure": "a guess, made by putting other elements into another crystal's structure, and relaxing or resizing it with learned potentials"}, "values": {"refractive_index_at_long_wavelengths": 1.56, "electronic_permittivity": 2.43, "refractive_index_at_589_nm": 1.57, "refractive_index_at_589_nm_by_polarisation": {"at 42° from c": 1.56, "along b": 1.57, "at 41° from a": 1.58}, "birefringence_at_long_wavelengths": 0.016, "birefringence_at_589_nm": 0.019, "abbe_number": 65, "onset_of_direct_absorption_at_1_per_μm_eV": 4.51, "onset_above_band_gap_eV": 0.05, "onset_of_direct_absorption_at_10_per_μm_eV": 4.87, "direct_absorption_at_589_nm_per_μm": 0, "efficiency_of_an_ideal_solar_cell_0.5_μm_thick_by_direct_absorption_percent": 0.0}, "ground_state": {"method": "r²SCAN", "program": "dft", "energy_above_hull_meV_per_atom": 6, "magnetic_order": "ferromagnetic", "kind_of_order_is_decided_in_this_method": false}, "notes_on_the_results": {"notes": ["The shift to HSE06's gap, of 3.57 eV, is probably set by d or f levels. It would then be false for the other transitions, and this spectrum far from the real one.", "Every transition is moved up by 3.57 eV, which makes the least direct gap 4.46 eV, as in HSE06. That is also its band gap.", "The transition across r²SCAN's least direct gap, at the zone-boundary point k = (1, 0, −0.5), is forbidden or nearly so: its Kane energy 2|p|²/m is under 0.01 eV. No transition at that point up to 3.0 eV higher has a mean Kane energy of 1 eV.", "Some polarisation reaches 1 per μm at 4.48 eV, and at 4.62 eV all of them do, a spread of 0.13 eV. The first polarisation lies along b and the last nearly perpendicular to the ab plane, 90° apart.", "Up to 11 eV, the mean ε₂, smoothed by 0.1 eV, has peaks of 0.80 at 5.0 eV and 0.13 at 6.7 eV.", "The shift exceeds the gap that it corrects, so the strength of the absorption near the edge is uncertain. Where that absorption is strong, the index is uncertain too, even at long wavelengths. In a magnet one shift for all transitions is crude, and those within an ion's own shell, which colour many such crystals, are missing. r²SCAN misplaces the f levels of Yb, so the transitions from or to them are unreliable.", "The remaining notes are on the crystal's structure and ground state.", "The crystal lies 6 meV per atom above another structure of this formula, one built by analogy with a form of K₃TmP₂O₈, in space group P2_1/m.", "The magnetic order is undecided, since the lowest states are too close to rank with confidence.", "The gap depends on the order: in r²SCAN and on the same k-points, another state, with opposed spins and no net moment, has a gap that is 0.09 eV wider."]}, "run_times": {"this_property": ["HSE06 single point with band energies (14 atoms, 36 k-points, bands at 4 k-points, spin-polarised): 6.7 min on 16 vCPUs (Intel Xeon).", "r²SCAN single point with independent-particle optics, 2 runs (14 atoms, 180 k-points, spin-polarised): 3.9 min (1 k-point for the optics, 24 empty bands) and 4.5 min (49 empty bands, k·p interpolation between the k-points) on 16 vCPUs.", "r²SCAN single point with independent-particle optics, with its SCF unconverged (14 atoms, 180 k-points, 1 k-point for the optics, 24 empty bands, spin-polarised): 70 s on 16 vCPUs (AMD EPYC).", "Together these used 4.4 vCPU-hours."]}}